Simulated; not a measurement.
{"material": "amorphous Ta₆₂Hf₂₀Ba₁₈ oxide", "family": "amorphous high-κ oxides", "design": {"base": "Ta", "second": "Ba", "second_percent": 18, "third": "Hf", "third_percent": 20, "fourth": null, "fourth_percent": 0, "nitrogen": 0}, "nominal_atomic_percent": {"Ba": 5.75, "Hf": 6.39, "O": 68.05, "Ta": 19.81}, "method": "The learned potential PET-MAD-S 1.6 cooled 6 melts of about 101 atoms (starting temperature 4300 to 4500 K) at 94 to 99 K/ps, with its pressure corrected to DFT's, to 45% of their starting temperature, and then to 300 K in a few ps. r²SCAN+rVV10 then relaxed each glass's atoms and volume at 0 K. Springs kept the hot anions from pairing. So fast a quench leaves more disorder than a real glass has, and the composition may really crystallise or unmix. VASP then calculated the cells in r²SCAN+rVV10 at one k-point, without spin. A cell counts as relaxed if no force is over 0.15 eV/Å. A learned potential proposes how the ions follow a strain or a field, and directions in which it slides are pinned. That can leave one cell's modulus a fifth too high. The moduli are Voigt's averages, an upper bound. Neighbours are counted within 1.32 times the cation's usual distance to its three nearest anions, and their means are over the cations. The mean bond length averages each kind of bond's median. The formation energy is from the elements' crystals and molecules, whose runs had their own cutoff and k-meshes, with no correction. The electrons' responses are plain r²SCAN's. The spectrum is of independent electrons on a finer mesh, with the empty bands raised by HSE06's shift. Tauc's line is fitted where α is 30,000 to 200,000 per cm, and no gap is given where it ends well below the cells' lowest transitions. The index is at 633 nm, from ε∞ in a finite field, with that spectrum's dispersion.", "check_against_measurements": {"summary": "Against measurements on dense films and bulk glasses of oxides and oxynitrides, this method's mean error, and its root-mean-square error in a change, were: density 1% low and 5% (45 cases); Young's modulus 18% low and 21% (29 cases); index 1% high and 3% (34 cases); dielectric constant κ 3% low and 37% (76 cases); Tauc gap 13% low and 23% (31 cases, and 1 with no value). Over amorphous materials of all sorts, they were 1% high and 2% for 50 bond lengths, and 1% high and 13% for 53 coordination numbers. No formation energy or thermal conductivity was compared.", "properties": {"density": {"bar": "met", "least_change_taken_as_resolved": "12%"}, "Young's modulus": {"bar": "missed, with an error in a change of 21% (23% among films), against a bar of 11% and 64% for predicting no change", "least_change_taken_as_resolved": "26%"}, "refractive index": {"bar": "missed, with an error in a change of 4.1% among films, against a bar of 3.5% and 19% for predicting no change", "least_change_taken_as_resolved": "7%"}, "dielectric constant κ": {"bar": "missed, with an error in a change of 37% (45% among films), against a bar of 15% and 90% for predicting no change", "least_change_taken_as_resolved": "57%"}, "Tauc gap": {"bar": "missed, with an error in a change of 23%, against a bar of 9% and 39% for predicting no change", "least_change_taken_as_resolved": "26%"}, "mean bond length": {"bar": "missed, with an error in a change of 2.7% among films, against a bar of 2% and 22% for predicting no change", "least_change_taken_as_resolved": "4%"}, "mean coordination number": {"bar": "missed, with an error in a change of 13% (15% among films), against a bar of 10% and 69% for predicting no change", "least_change_taken_as_resolved": "17%"}}}, "density_g_per_cm3": {"mean": 7.395, "standard_error": 0.079, "cells": 6}, "youngs_modulus_gpa": {"mean": 83.304, "standard_error": 2.931, "cells": 4}, "refractive_index": {"mean": 2.015, "standard_error": 0.014, "cells": 4}, "static_dielectric_constant": {"mean": 16.838, "standard_error": 0.726, "cells": 4}, "tauc_gap_ev": {"mean": 4.876, "standard_error": 0.044, "cells": 4}, "mean_coordination": {"mean": 6.134, "standard_error": 0.05, "cells": 6}, "mean_bond_length_angstrom": {"mean": 2.195, "standard_error": 0.006, "cells": 6}, "formation_energy_ev_per_atom": {"mean": -3.245, "standard_error": 0.007, "cells": 6}, "reuss_lower_bound_on_youngs_modulus_gpa": 74.676, "neighbours": {"Ba": {"O": {"number": 8.143, "median_distance_angstrom": 2.826}}, "Hf": {"O": {"number": 6.179, "median_distance_angstrom": 2.099}}, "O": {"Ba": {"number": 0.69, "median_distance_angstrom": 2.826}, "Hf": {"number": 0.584, "median_distance_angstrom": 2.099}, "Ta": {"number": 1.608, "median_distance_angstrom": 1.959}}, "Ta": {"O": {"number": 5.533, "median_distance_angstrom": 1.959}}}, "spectrum": {"note": "Near and below the gap it includes the defect states that so fast a quench leaves.", "photon_energy_ev": [3.9, 4.4, 4.9, 5.4, 5.9, 6.4, 6.9, 7.4, 7.9], "epsilon_2": [0.0, 0.001, 0.041, 0.559, 2.037, 3.65, 4.448, 4.653, 4.569]}, "notes_on_the_results": {"remarks": ["Cell 4 gave no elastic constants. They came out unstable, which this method's noise can cause.", "Cell 5 gave no elastic constants. They came out unstable, which this method's noise can cause.", "HSE06's highest filled and lowest empty levels at Γ, which may be a defect's, lie 4.60, 4.59, 4.52, 4.81 eV apart in the cells. It puts the six levels on each side of the gap 1.05 eV further apart, on average, than r²SCAN does.", "Tauc's line is fitted to the cells' mean r²SCAN spectrum of independent electrons, raised by that much, where α is 30,000 to 200,000 cm⁻¹. α first reaches 10,000 cm⁻¹ at 5.05 eV and 100,000 cm⁻¹ at 5.60 eV.", "The cells' own indices are 1.990, 1.990, 2.041, 2.038, and those cells' mean density is 7.475 g/cm³."]}, "run_times": ["melt and quench on the learned potential PET-MAD-S 1.6 (with VASP's single points, to correct its pressure), 6 runs (100 to 103 atoms): 8,567 to 13,854 s each on 4 vCPUs (AMD EPYC).", "r²SCAN+rVV10 relaxation in VASP, 6 runs (100 to 103 atoms): 1,043 to 2,296 s each on 16 vCPUs (AMD EPYC, Intel Xeon).", "r²SCAN response to a field in VASP, 4 runs (100 to 103 atoms): 2,799 to 5,391 s each on 16 vCPUs (AMD EPYC).", "r²SCAN+rVV10 force constants in VASP, 4 runs (100 to 103 atoms): 835 to 1,564 s each on 16 vCPUs (AMD EPYC).", "r²SCAN+rVV10 elastic constants in VASP, 4 runs (100 to 103 atoms): 1,218 to 2,255 s each on 16 vCPUs (AMD EPYC).", "HSE06 levels in VASP, 4 runs (100 to 103 atoms): 410 to 593 s each on 16 vCPUs (AMD EPYC, Intel Xeon).", "r²SCAN optical spectrum in VASP, 4 runs (100 to 103 atoms): 755 to 1,106 s each on 16 vCPUs (AMD EPYC).", "r²SCAN response to a field in VASP (again, by damped steps, as the Born charges had missed their sum rule) (103 atoms): 8,530 s on 16 vCPUs (AMD EPYC).", "r²SCAN+rVV10 elastic constants in VASP, with no result, 2 runs: 1,332 to 1,913 s each on 16 vCPUs (AMD EPYC, Intel Xeon)."]}